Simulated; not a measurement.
{"formula": "K3FeF6", "space_group": "Fm-3m", "property": "Bader charges", "method": {"name": "r²SCAN+U (U = 2.5 eV on Fe), with Bader's analysis of the density", "program": "our DFT code", "known_error": "In our tests on over 100 crystals, our DFT code's and VASP's mean charges of an element differed by 0.01 e in the median, and by about 0.3 e at most, in perchlorates, where our DFT code's match a calculation with all the electrons."}, "notes": ["A Bader charge is not an oxidation state: in a salt it's usually smaller, and in an alloy it also counts how the atoms share the space.", "Our own script averages the atoms' charges, and gives any maximum of the density on a bond between two like atoms of a non-metal or metalloid to those atoms.", "The remaining notes are on the crystal's structure and ground state.", "In our tests on five chlorides and bromides, the gap in r²SCAN with a U was up to 1.5 eV too narrow. We have tested no fluoride, whose gap may be several eV too narrow.", "r²SCAN+U can choose the wrong magnetic order, or give one to a crystal that really has none."], "caution": "The crystal's structure or ground state is in some doubt; see the notes after the results.", "values": {"mean_charges_e": {"K": 0.91, "Fe": 2.13, "F": -0.81}, "mean_basin_volumes_Å3": {"K": 20.4, "Fe": 7.1, "F": 16.9}}, "structure": {"cell": {"a": 8.787}, "sites": [["K", "4a", 0, 0, 0], ["K", "8c", 0.25, 0.25, 0.25], ["Fe", "4b", 0.5, 0.5, 0.5], ["F", "24e", 0.28, 0, 0]], "relaxed_in": "r²SCAN+U (U = 2.5 eV on Fe)", "starting_structure": "a calculated one from the Materials Cloud three-dimensional crystals database, as copied in the data set Massive Atomic Diversity"}, "ground_state": {"method": "r²SCAN+U", "program": "our DFT code", "energy_above_hull_meV_per_atom": 34, "magnetic_order": "antiferromagnetic", "kind_of_order_is_decided_in_this_method": false}, "notes_on_the_results": {"notes": ["The remaining notes are on the crystal's structure and ground state.", "The crystal lies 34 meV per atom above another structure of this formula, one built by analogy with a form of Na₃FeF₆, in space group P2_1/c.", "The magnetic order is undecided, since the lowest states are too close to rank with confidence.", "The gap depends on the order: in r²SCAN+U and on the same k-points, another state, with a net moment of 5.0 μB per formula unit, has a gap that is 0.13 eV narrower."]}, "run_times": {"this_property": ["Our DFT code, r²SCAN+U single point with Bader charges (20 atoms, 108 k-points, spin-polarised): 21 s on 16 vCPUs (Intel Xeon)."]}}